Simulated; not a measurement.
{"formula": "NbCr2", "space_group": "Fd-3m", "property": "relaxed structure and ground state", "method": {"name": "optB86b-vdW", "program": "VASP 6.6.1", "in_general": "The crystal is relaxed with density functional theory in VASP, a plane-wave PAW code, using optB86b-vdW, a nonlocal van der Waals functional, with spin. DFT starts from a learned potential's guess (PET-MAD or PET-OMat) where that lies near the starting structure, and from the starting structure too where the guess goes far. A few collinear magnetic orders are tried wherever a moment survives, and the relaxation keeps the starting symmetry unless such an order lowers it. All this is at 0 K, for perfectly ordered crystals, without zero-point energy, spin–orbit coupling or a Hubbard U. VASP gives the energies, forces and stresses, and our own optimiser moves the atoms and the cell, with the stress corrected for the finite cutoff."}, "values": {"volume_Å3_per_atom": 13.7, "density_g_per_cm3": 7.95, "formation_energy_eV_per_atom": -0.026, "band_gap_eV": 0.0, "magnetic_order": "none"}, "structure": {"origin_choice": 2, "cell": {"a": 6.902}, "sites": [["Nb", "8a", 0.125, 0.125, 0.125], ["Cr", "16d", 0.5, 0.5, 0.5]], "relaxed_in": "optB86b-vdW", "starting_structure": "a measured one from the Crystallography Open Database", "before_relaxation": {"space_group": "Fd-3m", "origin_choice": 2, "cell": {"a": 6.974}, "sites": [["Nb", "8a", 0.125, 0.125, 0.125], ["Cr", "16d", 0.5, 0.5, 0.5]]}}, "measured": ["Measured at an unlisted temperature: a = 6.974 Å (Izvestiya Akademii Nauk SSSR, Neorganicheskie Materialy 1, 2205, 1965; COD 1524739). The relaxed volume is 3.1% smaller."], "notes_on_the_results": {"notes": ["Relaxed NbCr₂: space group Fd-3m, 6 atoms in the primitive cell, 13.70 Å³ per atom, 7.95 g/cm³", "Neighbours: Nb has 12 Cr at 2.86 Å and 4 Nb at 2.99 Å. Cr has 6 Cr at 2.44 Å and 6 Nb at 2.86 Å [icosahedron].", "Formation energy: −0.026 eV per atom, from bcc Nb (space group Im-3m) and antiferromagnetic bcc Cr (space group Im-3m).", "Magnetism: no moments. No lower state came from starting with parallel or opposed spins.", "Band gap (optB86b-vdW): none, so it is a metal. The density of states at the Fermi level, averaged over about 0.1 eV, is 1.22 per eV per atom."]}, "run_times": {"this_calculation": ["VASP, optB86b-vdW single point, 17 runs: from 39 s (6 atoms, 7×7×7 k-mesh, light settings) to 5.4 min (12 atoms, 108 k-points, spin-polarised, light settings) on 16 vCPUs, summing to 39 min.", "The learned potential PET-OMat, finite-difference Hessian to precondition DFT's relaxation (6 atoms): 10 s on 4 vCPUs (AMD EPYC).", "VASP, optB86b-vdW relaxation (6 atoms, 6×6×6 k-mesh, 3 steps): 89 s on 16 vCPUs (AMD EPYC).", "VASP, optB86b-vdW single point with band energies (6 atoms, 8×8×8 k-mesh, bands at 68 k-points): 88 s on 16 vCPUs (AMD EPYC).", "Together these used 11 vCPU-hours."]}}